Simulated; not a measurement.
{"formula": "NiRu3Al4", "space_group": "Pmmm", "property": "surface energy and work function", "of": {"face": "(0 1 1)", "terminations": ["half a plane of NiAl, with RuAl at 0.94 Å beneath it as cut", "half a plane of NiAl, with RuAl at 0.94 Å beneath it as cut"]}, "method": {"name": "r²SCAN on a slab", "program": "dft", "known_error": "In our r²SCAN tests, work functions were 0.2 eV too low on average and up to 0.7 (37 faces of 16 crystals), and five elements' mean surface energies within 21% of measurement; compounds' are untested."}, "notes": ["The slab has no spin, so any moment that Ni would take up at the face is left out.", "The surface stress is rough: in our test on one face of a metal, it went from 0.8 to 1.9 N/m with the mesh and the thickness.", "The cut leaves half of one plane on each side, and a face that ends in a whole plane can have very different values.", "The slab's two sides end in the same planes, but their atoms may lie differently, so its energy and stress are their means, and any pair of numbers has one for each.", "The slab is bare and stoichiometric. A learned potential (PET-OMat) chose its cut and starting positions, from which r²SCAN relaxed it, with its middle held. A reconstruction may have been missed, and no other thickness was tried."], "structure": {"cell": {"a": 3.009, "b": 4.14, "c": 8.295}, "sites": [["Ni", "1a", 0, 0, 0], ["Ru", "1c", 0, 0, 0.5], ["Ru", "2r", 0, 0.5, 0.2397], ["Al", "1f", 0.5, 0.5, 0], ["Al", "1h", 0.5, 0.5, 0.5], ["Al", "2s", 0.5, 0, 0.25]], "relaxed_in": "r²SCAN", "starting_structure": "a calculated one from the Alexandria database", "slab": {"atoms": 48, "thickness_A": 11.1, "surface_cell": {"a": 3.01, "b": 18.54, "gamma": 90.0}}}, "values": {"mean_surface_energy_J_per_m2": 2.72, "work_function_eV": [4.12, 4.19], "mean_tensile_surface_stress_averaged_over_directions_N_per_m": 1.5, "outer_atoms_move_out_from_slab_middle_A": [{"Al": -0.15, "Ni": -0.25}, {"Al": -0.15, "Ni": -0.24}]}, "ground_state": {"method": "r²SCAN", "program": "dft", "energy_above_hull_meV_per_atom": 6, "magnetic_order": "none"}, "notes_on_the_results": {"notes": ["The cut breaks 28.7 Ru–Al (2.56 to 2.63 Å), 14.3 Al–Al (2.93 Å), 14.3 Ni–Al (2.56 Å), 7.2 Ni–Ru (2.87 Å) and 7.2 Ru–Ru (2.99 Å) bonds per nm², for the two new faces together.", "Another cut of this face gives 2.69 J/m², as the mean of its two sides."]}, "run_times": {"this_property": ["The learned potential PET-OMat, first guess at the structure, which DFT may not use (8 atoms): 14 s on 4 vCPUs (Intel Xeon).", "The learned potential PET-OMat, screening and relaxations of candidate slabs, 4 runs (at most 112 atoms): from 33 s (1 face) to 2.6 min (12 faces) on 16 vCPUs (AMD EPYC), summing to 4.6 min.", "r²SCAN relaxation in a fixed cell, 5 runs (cell with vacuum, 5 steps): from 22 s (16 atoms, 108 k-points) to 2.1 min (48 atoms, 24 k-points) on 16 vCPUs (Intel Xeon), summing to 4.4 min.", "r²SCAN single point, 9 runs: from 17 s (8 atoms, 2,016 k-points) to 65 s (24 atoms, 108 k-points, cell with vacuum) on 16 vCPUs, summing to 5.5 min.", "Together these used 3.9 vCPU-hours.", "These runs were for 5 cuts of its faces together."]}}